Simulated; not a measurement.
{"formula": "C12H9CoO4", "space_group": "C2/c", "property": "electric field gradients and quadrupole couplings", "method": {"name": "r²SCAN+rVV10", "program": "dft", "known_error": "In our tests on 74 crystals, 83 quadrupole couplings of various elements lay typically 10% from the measured ones, and within 25% four times in five, though small ones can be far off."}, "notes": ["The gradients are for atoms at rest. Vzz is the tensor's principal value of largest size. A coupling is the size of eQVzz/h, for the isotope's tabulated quadrupole moment Q (Stone, IAEA, INDC(NDS)-0833, 2021). A site's number counts its element's sites in the structure's order.", "Our tests had no ²H. Where water or a CH₃, NH₃ or NH₄ group turns, a measured coupling is an average, and can be far smaller.", "The remaining notes are on the crystal's structure and ground state.", "The gap in r²SCAN+rVV10 is typically 20 to 30% too narrow, by our tests."], "structure": {"cell": {"a": 7.208, "b": 10.742, "c": 12.162, "beta": 94.15}, "sites": [["Co", "4c", 0.25, 0.25, 0], ["H", "4e", 0, 0.0463, 0.25], ["H", "8f", 0.0409, 0.2791, 0.3657], ["H", "8f", 0.1159, 0.2298, 0.5844], ["H", "8f", 0.1297, 0.3586, 0.8042], ["H", "8f", 0.1546, 0.0084, 0.0529], ["C", "8f", 0.0152, 0.2953, 0.5482], ["C", "8f", 0.025, 0.3203, 0.0662], ["C", "8f", 0.1129, 0.365, 0.8915], ["C", "8f", 0.1771, 0.4064, 0.0763], ["C", "8f", 0.22, 0.0547, 0.8181], ["C", "8f", 0.2299, 0.4345, 0.9679], ["O", "8f", 0.116, 0.0424, 0.3269], ["O", "8f", 0.2372, 0.1154, 0.7336]], "relaxed_in": "r²SCAN+rVV10", "starting_structure": "a measured one from the Crystallography Open Database"}, "values": {"sites": {"Co": {"Vzz_1e21_V_per_m2": 15.5, "asymmetry": 0.13, "Vzz_axis": "at 36° to its shortest bond (to C)", "isotope": "59Co", "quadrupole_coupling_size_MHz": 157, "highest_NQR_line_MHz": 33.6}, "H1": {"Vzz_1e21_V_per_m2": 0.3, "asymmetry": 0.57, "isotope": "2H", "quadrupole_coupling_size_MHz": 0.021, "highest_NQR_line_MHz": 0.018}, "H2": {"Vzz_1e21_V_per_m2": 2.84, "asymmetry": 0.05, "isotope": "2H", "quadrupole_coupling_size_MHz": 0.196, "highest_NQR_line_MHz": 0.149}, "H3": {"Vzz_1e21_V_per_m2": 2.8, "asymmetry": 0.03, "isotope": "2H", "quadrupole_coupling_size_MHz": 0.193, "highest_NQR_line_MHz": 0.146}, "H4": {"Vzz_1e21_V_per_m2": 2.91, "asymmetry": 0.04, "isotope": "2H", "quadrupole_coupling_size_MHz": 0.201, "highest_NQR_line_MHz": 0.153}, "H5": {"Vzz_1e21_V_per_m2": 2.89, "asymmetry": 0.02, "isotope": "2H", "quadrupole_coupling_size_MHz": 0.2, "highest_NQR_line_MHz": 0.151}, "C1": {"Vzz_1e21_V_per_m2": 3.13, "asymmetry": 0.37}, "C2": {"Vzz_1e21_V_per_m2": 3.21, "asymmetry": 0.46}, "C3": {"Vzz_1e21_V_per_m2": 3.03, "asymmetry": 0.27}, "C4": {"Vzz_1e21_V_per_m2": 2.61, "asymmetry": 0.09}, "C5": {"Vzz_1e21_V_per_m2": 3.34, "asymmetry": 0.38}, "C6": {"Vzz_1e21_V_per_m2": 3.36, "asymmetry": 0.33}, "O1": {"Vzz_1e21_V_per_m2": 10.8, "asymmetry": 0.7, "isotope": "17O", "quadrupole_coupling_size_MHz": 6.66, "highest_NQR_line_MHz": 1.85}, "O2": {"Vzz_1e21_V_per_m2": -14.5, "asymmetry": 0.18, "isotope": "17O", "quadrupole_coupling_size_MHz": 8.98, "highest_NQR_line_MHz": 2.68}}}, "ground_state": {"method": "r²SCAN+rVV10", "program": "dft", "energy_above_hull_meV_per_atom": 222, "magnetic_order": "none"}, "notes_on_the_results": {"notes": ["Among the atoms of Co, Vzz lies along 2 different directions.", "By Löwdin's projections, Co's d orbitals hold 7.71 electrons, and dxy + dx²−y² − (dxz + dyz)/2 − dz² is +0.60, with z along the axis of Vzz. These counts move charge from anions to cations, so they compare only between sites with like neighbours, and to about 0.03 electron. A positive imbalance makes Vzz more positive, but uneven p orbitals, which aren't counted, often outweigh it.", "The remaining notes are on the crystal's structure and ground state.", "Its volume ends 6% smaller than in the measured structure from which it began. The calculation leaves out thermal and zero-point expansion."]}, "run_times": {"this_property": ["r²SCAN+rVV10 single point with electric field gradients (52 atoms, 100 k-points): 20 s on 16 vCPUs (AMD EPYC).", "r²SCAN+rVV10 single point (52 atoms, 100 k-points): 29 s on 16 vCPUs (AMD EPYC).", "Together these used 13 vCPU-minutes."]}}